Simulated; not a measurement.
{"material": "Mg(0001) on TiO₂(101) (rutile structure)", "family": "metal films on ceramics with which they would react", "design": {"metal": "Mg(0001)", "substrate": "TiO2(101)"}, "interface": "Mg(0001) on TiO₂(101) (rutile structure)", "metal_structure": "hcp", "model": "A clean film on a clean face, at 0 K. It is strained to a common cell with at least six of its atoms to a layer, and never to a smaller one or a multiple of that, even where the two lattices match, so it usually meets the face at many different sites. The work of adhesion is the work to part them, or twice the metal's surface energy if that is less. The contact angle follows from it by the Young–Dupré equation.", "method": "r²SCAN+rVV10 with PAW at 450 eV, in the DFT code. The learned potential PET-MAD searched for the face's reconstruction and the film's placing, and DFT relaxed the lowest that it found, with the ceramic's lower half held and the film's outer layers rigid. There is no dipole correction. Each material's crystal and surface energy, and an insulator's band edges, were calculated once beforehand, and aren't among this design's timed runs.", "check_against_measurements": {"summary": "This method failed its check. On 45 pairs that would react, changes in the work of adhesion were 1.3 J/m² from those of liquid drops, mostly read at second hand, where 0.45 was allowed and predicting none gives 0.94. Under half of the large changes had the right sign. The drops' works were divided by 0.78, for temperature. A real drop lies on the products of its reaction, while this film lies on the unreacted crystal. The angle was not scored, and the height and any barrier are unchecked.", "properties": {}}, "known_limit": "The work to part is the strained film's, while the metal's surface energy is the unstrained one. The contact angle, the cap on the work of adhesion and any interface energy therefore mix the two, and may be biased where the strain changes the film's area by over 5%, as it does in this cell. The size of that bias wasn't calculated.", "warnings": ["A barrier below about 1 eV may be no barrier at all, since r²SCAN's Fermi level stops near its own conduction edge, which lies up to 0.8 eV below HSE06's.", "There is no Hubbard U, and no spin unless the metal is a magnet, so electrons that pass to the oxide's cations are poorly described."], "work_of_adhesion_J_per_m2": 1.33, "work_to_part_J_per_m2": 1.38, "work_to_part_before_sides_relax_J_per_m2": 3.44, "work_to_part_by_PET_MAD_J_per_m2": 1.24, "given_back_as_sides_relax_J_per_m2": {"film": 0.3, "ceramic": 1.75}, "contact_angle_degrees": 0, "metal_surface_energy_J_per_m2": 0.66, "ceramic_surface_energy_mean_of_both_faces_J_per_m2": 1.44, "first_layer_above_highest_ceramic_atom_angstrom": 1.2, "first_layer_to_nearest_ceramic_atom": {"Mg–O": {"least_angstrom": 1.97, "mean_angstrom": 2.04, "film_atoms": 6, "film_atoms_near_the_least": 6, "near_means_within_angstrom": 0.35}, "Mg–Ti": {"least_angstrom": 2.86, "mean_angstrom": 2.92, "film_atoms": 6, "film_atoms_near_the_least": 6, "near_means_within_angstrom": 0.35}}, "in_the_top_angstrom_of_a_cell_of_the_bare_face": "2 O and 2 Ti", "area_angstrom2": 50.0, "film_principal_strains": [-0.0114, -0.0403], "angle_as_laid_between_film_shortest_in_plane_bond_and_face_shortest_repeat_degrees": 0.0, "k_mesh": [5, 3, 1], "electron_barrier_with_HSE06_edges_eV": 0.3, "ceramic_HSE06_gap_on_its_mesh_eV": 3.39, "barrier_range_over_the_middle_atoms_eV": 0.92, "barrier_definition": "The bulk's HSE06 conduction edge, lined up on the electrostatic potential at the slab's middle atoms, less the slab's r²SCAN+rVV10 Fermi level. The range is the span of those atoms' line-ups. That span is between single sites of a thin, relaxed slab, and isn't the mean's error. In 173 test designs the innermost atoms alone moved the mean by at most about 0.25 eV.", "bulk_HSE06_and_r2SCAN_edges_seconds_on_16_CPUs": 7, "structure_relaxed_by_PET_MAD": {"cell_angstrom": [[-5.452, 0.0, 0.0], [0.0, -9.167, 0.0], [0.0, 0.0, 29.447]], "elements": ["O", "O", "O", "O", "Ti", "Ti", "Ti", "Ti", "O", "O", "O", "O", "O", "O", "O", "O", "Ti", "Ti", "Ti", "Ti", "O", "O", "O", "O", "O", "O", "O", "O", "Ti", "Ti", "Ti", "Ti", "O", "O", "O", "O", "O", "O", "O", "O", "Ti", "Ti", "Ti", "Ti", "O", "O", "O", "O", "Mg", "Mg", "Mg", "Mg", "Mg", "Mg", "Mg", "Mg", "Mg", "Mg", "Mg", "Mg", "Mg", "Mg", "Mg", "Mg", "Mg", "Mg", "Mg", "Mg", "Mg", "Mg", "Mg", "Mg"], "positions_angstrom": [[-4.374, -1.323, 5.5], [-4.374, -5.907, 5.5], [-1.648, -0.968, 5.5], [-1.648, -5.552, 5.5], [-3.099, -4.825, 6.308], [-3.099, -0.242, 6.308], [-0.374, -2.05, 6.308], [-0.374, -6.633, 6.308], [-2.025, -3.198, 6.947], [-2.025, -7.781, 6.947], [-4.751, -3.677, 6.947], [-4.751, -8.261, 6.947], [-0.508, -1.374, 7.987], [-0.508, -5.957, 7.987], [-3.234, -0.918, 7.987], [-3.234, -5.501, 7.987], [-4.836, -4.426, 8.648], [-4.836, -9.01, 8.648], [-2.11, -2.449, 8.649], [-2.11, -7.032, 8.649], [-3.622, -3.189, 9.462], [-3.622, -7.772, 9.462], [-0.896, -3.686, 9.462], [-0.896, -8.27, 9.462], [-2.08, -1.408, 10.493], [-2.094, -5.979, 10.438], [-4.806, -0.883, 10.492], [-4.82, -5.479, 10.436], [-0.927, -4.701, 11.174], [-0.935, -0.084, 11.172], [-3.661, -2.209, 11.167], [-3.652, -6.759, 11.17], [-5.128, -3.303, 11.946], [-5.172, -7.833, 11.943], [-2.448, -3.625, 11.939], [-2.405, -8.155, 11.944], [-3.746, -1.471, 13.162], [-3.839, -5.964, 13.032], [-1.022, -0.825, 13.153], [-1.114, -5.493, 13.031], [-2.727, -4.501, 13.512], [-2.819, -9.043, 13.501], [-5.545, -2.422, 13.505], [-5.449, -6.957, 13.516], [-1.522, -3.185, 14.531], [-1.388, -7.679, 14.792], [-4.116, -3.779, 14.794], [-4.247, -8.274, 14.533], [-6.308, -6.461, 16.392], [-9.036, -4.998, 16.39], [-5.836, -9.348, 15.35], [-8.615, -8.065, 16.169], [-5.9, -12.571, 16.173], [-8.561, -11.277, 15.347], [-7.192, -8.04, 18.848], [-9.897, -6.552, 18.803], [-7.264, -11.045, 18.51], [-9.989, -9.588, 18.512], [-7.174, -4.914, 18.804], [-9.921, -12.592, 18.847], [-6.244, -6.501, 21.384], [-8.97, -4.974, 21.384], [-6.244, -9.557, 21.384], [-8.97, -8.029, 21.384], [-6.244, -12.612, 21.384], [-8.97, -11.085, 21.384], [-7.153, -8.029, 23.947], [-9.879, -6.501, 23.947], [-7.153, -11.085, 23.947], [-9.879, -9.557, 23.947], [-7.153, -4.974, 23.947], [-9.879, -12.612, 23.947]]}, "structure_relaxed_by_DFT": {"cell_angstrom": [[-5.452, 0.0, 0.0], [0.0, -9.167, 0.0], [0.0, 0.0, 29.447]], "elements": ["O", "O", "O", "O", "Ti", "Ti", "Ti", "Ti", "O", "O", "O", "O", "O", "O", "O", "O", "Ti", "Ti", "Ti", "Ti", "O", "O", "O", "O", "O", "O", "O", "O", "Ti", "Ti", "Ti", "Ti", "O", "O", "O", "O", "O", "O", "O", "O", "Ti", "Ti", "Ti", "Ti", "O", "O", "O", "O", "Mg", "Mg", "Mg", "Mg", "Mg", "Mg", "Mg", "Mg", "Mg", "Mg", "Mg", "Mg", "Mg", "Mg", "Mg", "Mg", "Mg", "Mg", "Mg", "Mg", "Mg", "Mg", "Mg", "Mg"], "positions_angstrom": [[-4.374, -1.323, 5.5], [-4.374, -5.907, 5.5], [-1.648, -0.968, 5.5], [-1.648, -5.552, 5.5], [-3.099, -4.825, 6.308], [-3.099, -0.242, 6.308], [-0.374, -2.05, 6.308], [-0.374, -6.633, 6.308], [-2.025, -3.198, 6.947], [-2.025, -7.781, 6.947], [-4.751, -3.677, 6.947], [-4.751, -8.261, 6.947], [-0.508, -1.374, 7.987], [-0.508, -5.957, 7.987], [-3.234, -0.918, 7.987], [-3.234, -5.501, 7.987], [-4.836, -4.426, 8.648], [-4.836, -9.01, 8.648], [-2.11, -2.449, 8.649], [-2.11, -7.032, 8.649], [-3.622, -3.189, 9.462], [-3.622, -7.772, 9.462], [-0.896, -3.686, 9.462], [-0.896, -8.27, 9.462], [-2.064, -1.408, 10.462], [-2.113, -5.963, 10.418], [-4.79, -0.883, 10.46], [-4.839, -5.494, 10.42], [-0.938, -4.684, 11.15], [-0.945, -0.103, 11.198], [-3.671, -2.188, 11.194], [-3.662, -6.774, 11.15], [-5.149, -3.282, 11.895], [-5.171, -7.83, 11.942], [-2.45, -3.629, 11.941], [-2.42, -8.171, 11.896], [-3.712, -1.46, 13.148], [-3.812, -5.964, 13.015], [-0.984, -0.83, 13.148], [-1.086, -5.492, 13.013], [-2.708, -4.514, 13.515], [-2.798, -9.007, 13.503], [-5.522, -2.451, 13.502], [-5.434, -6.944, 13.514], [-1.526, -3.154, 14.519], [-1.424, -7.718, 14.734], [-4.153, -3.733, 14.734], [-4.251, -8.297, 14.52], [-6.311, -6.474, 16.335], [-9.032, -4.981, 16.336], [-5.841, -9.368, 15.311], [-8.649, -8.046, 16.171], [-5.929, -12.595, 16.169], [-8.568, -11.253, 15.312], [-7.195, -8.039, 18.824], [-9.911, -6.548, 18.771], [-7.273, -11.035, 18.509], [-9.998, -9.6, 18.507], [-7.186, -4.92, 18.777], [-9.923, -12.595, 18.825], [-6.253, -6.498, 21.353], [-8.979, -4.971, 21.353], [-6.253, -9.554, 21.353], [-8.979, -8.026, 21.353], [-6.253, -12.61, 21.353], [-8.979, -11.082, 21.353], [-7.162, -8.026, 23.916], [-9.888, -6.498, 23.916], [-7.162, -11.082, 23.916], [-9.888, -9.554, 23.916], [-7.162, -4.971, 23.916], [-9.888, -12.61, 23.916]]}, "work_of_adhesion_is_capped": "The calculated work to part is larger than the metal's own work of cohesion, so the work of adhesion is the latter. The work to part is the interface's, and a margin of under about 0.1 J/m² doesn't settle which would break first.", "notes_on_the_results": {"warnings": ["The ceramic's top, from which the height is taken, is at its highest O, and 0.35 Å above the bare face's. Of the atoms in its outer 1 Å, 4 of 4 O have risen by 0.13 to 0.35 Å. The rest have kept their heights within 0.1 Å.", "By PET-MAD's energies of known phases, these two would react, by 0.43 eV an atom. This is their contact before any new phase has grown."]}, "run_times": ["search of a film's placings with PET-MAD (72 atoms): 49 s on 16 vCPUs (AMD EPYC).", "r²SCAN+rVV10 relaxation of a slab, 5 runs (24 to 72 atoms): 18 to 447 s each on 16 vCPUs (AMD EPYC).", "r²SCAN+rVV10 levels of a slab (72 atoms): 28 s on 16 vCPUs (AMD EPYC)."]}